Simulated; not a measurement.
{"formula": "Ra2CuO3", "space_group": "Immm", "property": "magnetic ground state among collinear orders", "method": {"name": "r²SCAN+U (U = 3 eV on Cu)", "program": "dft", "known_error": "It can choose the wrong order, or give one to a crystal that really has none, and on three antiferromagnets of divalent Cu in our tests, r²SCAN with a U made the strongest coupling 1.3 to 1.9 times the measured one."}, "notes": ["The moments are spins alone, and a site's is that within a sphere whose radius is about 0.4 of its atom's shortest bond.", "A label such as O2 counts that element's sites, in the structure's order.", "The values with spin–orbit coupling rest on a further run, with no atom moved and the spins started along c. All the others leave it out.", "Nearly all the compounds of Ra from which the hull is built are copies of like elements' compounds, so a missing competing phase is likelier than usual.", "In our tests on ten oxides and oxychlorides of divalent Cu, the gap in r²SCAN with a U missed measured ones by 0.4 eV on average, and was from 1.0 too narrow to 0.4 too wide."], "caution": "Some of these results are doubtful; see the notes after them.", "structure": {"cell": {"a": 3.919, "b": 4.202, "c": 13.456}, "sites": [["Ra", "4i", 0, 0, 0.3549], ["Cu", "2a", 0, 0, 0], ["O", "2d", 0.5, 0, 0.5], ["O", "4i", 0, 0, 0.1434]], "relaxed_in": "r²SCAN+U (U = 3 eV on Cu)", "starting_structure": "a guess, made by putting other elements into another crystal's structure, with its cell estimated from like compounds, by learned potentials and a fit to DFT's volumes"}, "values": {"magnetic_order": "antiferromagnetic", "kind_of_order_is_decided_in_this_method": true, "net_moment_μB_per_formula_unit": 0.0, "site_moments_μB": {"Cu": [0.48, -0.48], "O2": [0.05, -0.05]}, "with_spin_orbit": {"sizes_of_spin_moments_μB": {"Cu": 0.48}}, "without_it_on_the_same_k_points": {"sizes_of_spin_moments_μB": {"Cu": 0.48}}, "list_of_orders": [{"order": "the ground state's order (spins opposed in all of the Cu–Cu pairs at 3.92 Å and all at 4.22 Å)", "energy_meV_per_magnetic_atom": -126}, {"order": "spins opposed in none of the Cu–Cu pairs at 3.92 Å and all at 4.22 Å", "energy_meV_per_magnetic_atom": -126}, {"order": "no moments", "energy_meV_per_magnetic_atom": 0}]}, "ground_state": {"method": "r²SCAN+U", "program": "dft", "energy_above_hull_meV_per_atom": 0}, "notes_on_the_results": {"notes": ["By their coarse meshes of k-points, the list's energies can be several meV off.", "Spins are opposed in all of the Cu–Cu pairs at 3.92 Å and in all at 4.20 Å. The spins form alternating (110) layers, 2.9 Å apart. The pairs that O bridges at over 140° are Cu–O–Cu at 4.20 Å (180°), all opposed.", "This is the lowest state found from eight collinear starts. The list's distances and energies, per Cu, are from rougher runs with fewer k-points, on the structure relaxed from parallel spins. With the two compared states relaxed and with the full k-points, this state lies 118 meV per Cu below the state without moments. In the list, the state at 0 is a metal.", "The electrons with a U may settle in several states, and this is the lowest that a search found in this cell."]}}